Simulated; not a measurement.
{"formula": "SrPtSeO6", "space_group": "P312", "property": "spin–orbit splittings at the band edges", "method": {"name": "r²SCAN with spin–orbit coupling", "program": "dft", "known_error": "In our tests on 11 semiconductors with no atom heavier than tellurium, r²SCAN's split-off energies were typically 5% under the measured ones (in Carrier and Wei, arXiv:cond-mat/0403409), while its gaps are usually too narrow, and its spin splittings have had only one test against measurement (Sakano et al., arXiv:1205.3005)."}, "notes": ["The bands, and so the gap, were made self-consistent with spin–orbit coupling, with no atom moved.", "Coordinates of k are in the reciprocal axes of the conventional cell.", "The remaining notes are on the crystal's structure and ground state.", "In our tests on compounds of Rh, Ir, Pd, Pt or Au with oxygen or a halogen, the gap in r²SCAN was typically 30 to 50% narrower than HSE06's, which may itself be too wide.", "With spin–orbit coupling a gap in r²SCAN is usually too narrow, so it needn't be nearer the real one than the gap without."], "values": {"r²SCAN_gap_without_the_coupling_eV": 2.68, "r²SCAN_gap_with_the_coupling_eV": 2.49, "valence_top_at": "near k = (0.33, 0.33, 0.13)", "conduction_bottom_at": "near k = (0.33, 0.33, 0.13)", "valence_spin_splitting_meV": 290, "conduction_spin_splitting_meV": 230}, "structure": {"cell": {"a": 5.064, "c": 5.388}, "sites": [["Sr", "1a", 0, 0, 0], ["Pt", "1d", "1/3", "2/3", 0.5], ["Se", "1f", "2/3", "1/3", 0.5], ["O", "6l", 0.3828, 0.0269, 0.6921]], "relaxed_in": "r²SCAN", "starting_structure": "a calculated one from the Alexandria database"}, "ground_state": {"method": "r²SCAN", "program": "dft", "energy_above_hull_meV_per_atom": 94, "magnetic_order": "none"}, "notes_on_the_results": {"notes": ["Without the coupling, neither edge is a threefold level that lies clear of the other bands, so no split-off energy is given.", "Spins at the valence edge: the next level's spin isn't opposed to the edge's. The edge and the nearest level with an opposed spin lie 292 meV apart, with their spins along [0 0 1]. The edge is a valley away from the k-points at which time reversal makes them meet, so it has no linear coefficient. Of such points the band comes nearest to the edge at M, 55 meV lower, near which its branches part by 2αk, with α of 0.25 eV Å along [0 1 0], 0.07 along [2 1 0], and next to nothing at right angles to both.", "Spins at the conduction edge: the band's two branches lie 233 meV apart, with their spins along [0 0 1]. The edge is a valley away from the k-points at which time reversal makes them meet, so it has no linear coefficient. Of such points the band comes nearest to the edge at Γ, 216 meV higher, near which its branches part by 2αk, with α of 0.07 eV Å across [0 0 1] and next to nothing along it."]}, "run_times": {"this_property": ["r²SCAN+SOC single point with band energies (9 atoms, 81 k-points, with a search for the band edges over many further k-points): 18 s on 16 vCPUs (AMD EPYC)."]}}